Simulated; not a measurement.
{"formula": "UWC2", "space_group": "Pnma", "property": "Bader charges", "method": {"name": "r²SCAN, with Bader's analysis of the density", "program": "our DFT code", "known_error": "In our tests on over 100 crystals, our DFT code's and VASP's mean charges of an element differed by 0.01 e in the median, and by about 0.3 e at most, in perchlorates, where our DFT code's match a calculation with all the electrons."}, "notes": ["Sites are numbered by element in the order of the structure's list, and are given only where an element's atoms differ by 0.05 e or more.", "A Bader charge is not an oxidation state: in a salt it's usually smaller, and in an alloy it also counts how the atoms share the space.", "Our own script averages the atoms' charges, and gives any maximum of the density on a bond between two like atoms of a non-metal or metalloid to those atoms.", "Electrons between the atoms, as in an electride, count as an atom's unless the density has a maximum there.", "The values leave out spin–orbit coupling.", "The remaining notes are on the crystal's structure and ground state.", "A partly filled 5f shell has several states in r²SCAN, and a calculation can end in one that is up to 0.1 eV per atom above the lowest, with another gap and another ranking of the magnetic orders. In our tests, r²SCAN's volumes for metals with moments on uranium ran from 4% too small to 7% too large. In our tests against measurement, r²SCAN bound uranium's carbides too weakly, by 0.05 to 0.3 eV per atom, and most where they have least carbon.", "DFT can miss strong correlation in the 5f bands of uranium, so the real states at the Fermi level may be quite different.", "r²SCAN can give a metal moments that are too large, or that the real one lacks, and can choose the wrong order."], "caution": "The crystal's structure or ground state is in some doubt; see the notes after the results.", "values": {"mean_charges_e": {"U": 1.89, "W": 1.39, "C": -1.64}, "charges_of_unlike_sites_e": {"C1": -1.6, "C2": -1.67}, "mean_basin_volumes_Å3": {"U": 16.0, "W": 13.0, "C": 10.9}}, "structure": {"cell": {"a": 5.694, "b": 3.254, "c": 10.963}, "sites": [["U", "4c", 0.0793, 0.25, 0.1414], ["W", "4c", 0.4214, 0.25, 0.897], ["C", "4c", 0.166, 0.25, 0.7546], ["C", "4c", 0.2451, 0.25, 0.491]], "relaxed_in": "r²SCAN", "starting_structure": "a calculated one from the Materials Project"}, "ground_state": {"method": "r²SCAN", "program": "our DFT code", "energy_above_hull_meV_per_atom": 0, "magnetic_order": "antiferromagnetic"}, "notes_on_the_results": {"notes": ["The remaining notes are on the crystal's structure and ground state.", "Learned potentials relaxed some other structures of this formula and put them higher, and DFT didn't calculate them, so one may still be lower.", "The ground state's moments on uranium are the spins alone, without the orbital moments that spin–orbit coupling brings. The real moments on uranium, and their order, may be quite different, and in many such metals they vanish.", "Spin–orbit coupling takes the ground state's density of states at the Fermi level from 0.56 to 0.70 per eV per atom."]}, "run_times": {"this_property": ["Our DFT code, r²SCAN single point with Bader charges (32 atoms, 256 k-points, spin-polarised): 2.3 min on 16 vCPUs (AMD EPYC)."]}}